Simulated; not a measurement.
{"formula": "BAs", "space_group": "F-43m", "property": "relaxed structure and ground state", "method": {"name": "rev-vdW-DF2", "program": "VASP 6.6.1", "in_general": "The crystal is relaxed with density functional theory in VASP, a plane-wave PAW code, using rev-vdW-DF2, a nonlocal van der Waals functional, with spin. DFT starts from a learned potential's guess (PET-MAD or PET-OMat) where that lies near the starting structure, and from the starting structure too where the guess goes far. A few collinear magnetic orders are tried wherever a moment survives, and the relaxation keeps the starting symmetry unless such an order lowers it. All this is at 0 K, for perfectly ordered crystals, without zero-point energy, spin–orbit coupling or a Hubbard U. VASP gives the energies, forces and stresses, and our own optimiser moves the atoms and the cell, with the stress corrected for the finite cutoff."}, "structure": {"cell": {"a": 4.795}, "sites": [["B", "4a", 0, 0, 0], ["As", "4c", 0.25, 0.25, 0.25]], "relaxed_in": "rev-vdW-DF2", "starting_structure": "a measured one from the Crystallography Open Database", "before_relaxation": {"space_group": "F-43m", "cell": {"a": 4.777}, "sites": [["B", "4a", 0, 0, 0], ["As", "4c", 0.25, 0.25, 0.25]]}}, "values": {"volume_Å3_per_atom": 13.78, "density_g_per_cm3": 5.17, "formation_energy_eV_per_atom": -0.036, "band_gap_eV": 1.22, "least_direct_gap_eV": 3.27, "magnetic_order": "none"}, "measured": ["Measured at an unlisted temperature: a = 4.777 Å (Wyckoff, Crystal Structures, volume 1, 1963; COD 9008833). The relaxed volume is 1.1% larger."], "notes_on_the_results": {"notes": ["Relaxed BAs: space group F-43m, 2 atoms in the primitive cell, 13.78 Å³ per atom, 5.17 g/cm³", "Neighbours: B has 4 As at 2.08 Å. As has 4 B at 2.08 Å.", "Formation energy: −0.036 eV per atom, from α-rhombohedral B (space group R-3m) and grey As (space group R-3m).", "Magnetism: no moments survive from a start with parallel spins.", "Band gap (rev-vdW-DF2): 1.22 eV, indirect, from Γ to a point near k = (0.78, 0, 0). The least direct gap is 3.27 eV, at Γ. Here k is in the reciprocal axes of the conventional cell."]}, "run_times": {"this_calculation": ["VASP, rev-vdW-DF2 single point, 2 runs (2 atoms): 8 s (9×9×9 k-mesh) and 15 s (6×6×6 k-mesh, spin-polarised, light settings) on 16 vCPUs (AMD EPYC).", "The learned potential PET-OMat, finite-difference Hessian to precondition DFT's relaxation (2 atoms): 9 s on 4 vCPUs (AMD EPYC).", "VASP, rev-vdW-DF2 relaxation (2 atoms, 6×6×6 k-mesh, 3 steps): 13 s on 16 vCPUs (Intel Xeon).", "VASP, rev-vdW-DF2 single point with band energies (2 atoms, 7×7×7 k-mesh, bands at 81 k-points): 11 s on 16 vCPUs (AMD EPYC).", "Together these used 13 vCPU-minutes."]}}